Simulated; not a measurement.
{"formula": "Sc4IrAu2Zn", "space_group": "R-3m", "property": "Mössbauer parameters", "of": {"nucleus": "197Au"}, "method": {"name": "r²SCAN", "program": "dft", "known_error": "Those of linear gold(I) were 11 to 38% too small, and those of square-planar gold(III) up to 1.9 mm/s off, most of all where the measured one is near zero."}, "notes": ["Spin–orbit coupling is left out, which can move the gradients at and beside Ir and Au. In our tests it moved some heavy elements' by next to nothing, and Bi's in Bi₂Se₃ by over half.", "The line was fitted to shifts from −1.47 to +2.45 mm/s, so one outside that range may be further off."], "values": {"sites": {"Au": {"isomer_shift_mm_per_s": null, "quadrupole_splitting_mm_per_s": 0.19, "Vzz_1e21_V_per_m2": 1.78, "asymmetry": 0, "Vzz_axis": "along c (towards a neighbouring Sc)"}}}, "structure": {"cell": {"a": 4.714, "c": 23.075}, "sites": [["Sc", "6c", 0, 0, 0.1194], ["Sc", "6c", 0, 0, 0.3704], ["Ir", "3a", 0, 0, 0], ["Au", "6c", 0, 0, 0.2424], ["Zn", "3b", 0, 0, 0.5]], "relaxed_in": "r²SCAN", "starting_structure": "a calculated one from the Alexandria database"}, "ground_state": {"method": "r²SCAN", "program": "dft", "energy_above_hull_meV_per_atom": 18, "magnetic_order": "none"}, "notes_on_the_results": {"notes": ["The parameters are for atoms at rest. Velocities are for the γ ray of 77.3 keV. The splitting has the sign of eQVzz, for the ground level's tabulated quadrupole moment Q of +547 mb (Stone, IAEA, INDC(NDS)-0833, 2021).", "At Au the isomer shift comes out as +5.67 mm/s.", "By Löwdin's projections in the DFT code, Au's d orbitals hold 9.58 electrons, and dxy + dx²−y² − (dxz + dyz)/2 − dz² is 0.00, with z along the axis of Vzz. These counts move charge from anions to cations, so they compare only between sites with like neighbours, and to about 0.03 electron. A positive imbalance makes Vzz more positive, but uneven p orbitals, which aren't counted, often outweigh it.", "The isomer shift is against a source in Pt, from the density at the nucleus by a straight line that is fitted to the measured shifts of 12 sites. It misses those by nearly a fifth of their range, so the shift isn't given as a value."]}, "run_times": {"this_property": ["r²SCAN single point with electric field gradients (8 atoms, 2,916 k-points): 42 s on 4 vCPUs (AMD EPYC).", "r²SCAN single point with electric field gradients on a coarser k-mesh as a check (8 atoms, 1,372 k-points): 70 s on 4 vCPUs (Intel Xeon).", "r²SCAN single point (8 atoms, 784 k-points): 27 s on 4 vCPUs (AMD EPYC).", "Together these used 9.3 vCPU-minutes."]}}